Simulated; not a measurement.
{"formula": "SrCa5S6", "space_group": "C2/m", "property": "point defect", "of": {"defect": "interstitial Sr"}, "method": {"name": "r²SCAN supercell at one k-point, searched from several starting structures in PBEsol, corrected for its size, and set against HSE06's band edges", "program": "VASP 6.6.1, with our DFT code for the band edges and the permittivity, and pydefect 0.10.1 for the correction"}, "notes": ["Charges from +2 to 0 were calculated, in a supercell of 48 atoms whose images lie 10.8 Å apart. There, at one mean-value k-point, away from Γ, VASP relaxed six defect structures with PBEsol, and then, with r²SCAN, the best at each charge that the defect held. A relaxation stops, often at its first step in the second functional, once it is predicted to gain under 4 meV more in the first or 8 meV in the second, and that gain is counted. One that runs out of steps may have up to 50 meV left. The size correction (after Kumagai and Oba) uses a static permittivity of 11.0.", "Only its likeliest places were calculated, so a lower one may have been missed. Only the nearest neighbours are listed, so longer bonds may be left out. HSE06 often makes so wide a gap too narrow, by a few tenths of an eV or, in the widest, by over 2 eV, so levels may lie further from one edge or both than is given, and one just inside the true gap may be missed. The edges' error also passes into the formation energies of charged states, and of those with a shallow or localised carrier.", "The remaining notes are on the crystal's structure and ground state.", "The gap in r²SCAN is typically 20 to 30% too narrow, by our tests."], "caution": "Some of these results are doubtful; see the notes after them.", "values": {"host_band_gap_eV": 3.42, "stable_charges": [2, 1, 0], "further_charges_may_be_stable": true, "transition_levels": [{"charges": "+2/+1", "above_valence_band_eV": 3.23, "below_conduction_band_eV": 0.19, "kind": "shallow donor"}, {"charges": "+1/0", "above_valence_band_eV": 3.37, "below_conduction_band_eV": 0.06}], "formation_energy_with_fermi_level_at_valence_band_top_eV": {"+2": -0.41, "+1": 2.83, "0": 6.19}, "formation_energy_with_fermi_level_in_mid_gap_eV": 3.02, "growth_for_these_energies": {"favours_the_defect": "most", "chemical_potentials_from_elements_at_0_K_eV": {"Sr": -0.01}, "in_equilibrium_with": ["the phases into which the crystal would decompose, in its place", "elemental Ca", "solid CaS from the Materials Project", "solid SrS from the Materials Project"]}, "opposite_growth": {"chemical_potentials_from_elements_at_0_K_eV": {"Sr": -4.93}, "in_equilibrium_with": ["the phases into which the crystal would decompose, in its place", "elemental S", "solid SrS from the Materials Project"], "adds_to_formation_energy_eV": 4.92}}, "structure": {"cell": {"a": 7.053, "b": 12.215, "c": 7.05, "beta": 109.49}, "sites": [["Sr", "2a", 0, 0, 0], ["Ca", "2d", 0, 0.5, 0.5], ["Ca", "4g", 0, 0.3331, 0], ["Ca", "4h", 0, 0.1664, 0.5], ["S", "4i", 0.2561, 0, 0.7447], ["S", "8j", 0.2446, 0.3294, 0.746]], "relaxed_in": "r²SCAN", "starting_structure": "a calculated one from the Alexandria database"}, "ground_state": {"method": "r²SCAN", "program": "our DFT code", "energy_above_hull_meV_per_atom": 10, "magnetic_order": "none"}, "notes_on_the_results": {"notes": ["Aligned by the mean electrostatic potential, HSE06's valence-band top lies 0.40 eV below r²SCAN's, and its conduction-band bottom 0.20 eV above r²SCAN's, whose gap is 2.82 eV with the supercell's settings. Unless it is said below, a deep level stays put while those edges move, so its depth changes by that edge's shift.", "The level (+2/+1) is shallow: no deeper state of its electron was found by a search that began in PBEsol, and a hydrogen-like model with a calculated band mass of 0.43 free-electron masses binds it by roughly 0.19 eV. At a charge of 0 the electron has a wide orbital made of the band's own states, so that electron's energy is counted from the conduction-band bottom, and moves with it from r²SCAN to HSE06.", "At a charge of +2, it has 4 S at 2.64 Å and 4 Ca at 2.96 to 3.00 Å. At a charge of 0, it has 4 S at 2.65 Å and 4 Ca at 2.94 Å.", "These energies put the crystal 10 meV per atom above its competing phases of other formulas, which is within the functional's error, so it is taken as level with them, which narrows the chemical potentials' range or fixes them. From its element at 0 K, whatever else that would form, it costs 0.01 eV less.", "No run was made at a negative charge, since the search stops where PBEsol shows no level of the defect's own for more electrons, so such a state isn't ruled out.", "With the Fermi level less than 0.20 eV above the valence-band top its energy is below zero, so it would form until it had pushed the Fermi level back."], "on_the_method": {"known_error": "This sort of defect wasn't checked systematically, but donors' levels deeper than 0.1 eV were 0.4 eV from measured ones on average, and anion vacancies' 0.6 eV; formation energies were 0.5 eV off for Schottky and Frenkel pairs, nearly all in halides, and a like calculation of neutral oxygen vacancies was 0.8 eV off."}}, "run_times": {"this_property": ["Our DFT code, r²SCAN single point (12 atoms, 36 k-points): 7 s on 4 vCPUs (AMD EPYC).", "Our DFT code, HSE06 single point with band energies (12 atoms, 36 k-points, bands at 1 k-point): 30 s on 16 vCPUs (AMD EPYC).", "Our DFT code, r²SCAN single point with band energies (12 atoms, 4×4×4 k-mesh, bands at 4 k-points): 8 s on 4 vCPUs (AMD EPYC).", "Our DFT code, r²SCAN DFPT Γ-point phonons, permittivity and Born charges with their ground state (12 atoms, 36 k-points, further k-points of its own for the field's response): 26 s on 16 vCPUs (AMD EPYC).", "pydefect, finite-size charge corrections, 5 runs: 3 to 4 s each on 4 vCPUs (AMD EPYC), summing to 16 s.", "Its runs, timed or not, include those on the perfect crystal, and any on an element, but not those behind its hull of competing phases."]}}